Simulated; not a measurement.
{"formula": "Ba4Ta2O9", "space_group": "C2/c", "property": "band gap", "method": {"name": "HSE06, without phonons or spin–orbit coupling, but for the values that name the coupling", "program": "dft"}, "notes": ["The change that spin–orbit coupling makes to the gap is from HSE06 made self-consistent with it.", "Coordinates of k are in the reciprocal axes of the conventional cell."], "caution": "The crystal's structure or ground state is in some doubt; see the notes after the results.", "structure": {"cell": {"a": 10.234, "b": 6.029, "c": 16.172, "beta": 90.5}, "sites": [["Ba", "4a", 0, 0, 0], ["Ba", "4e", 0, 0.0138, 0.25], ["Ba", "8f", 0.165, 0.4863, 0.6138], ["Ta", "8f", 0.1683, 0.4869, 0.831], ["O", "4e", 0, 0.4771, 0.25], ["O", "8f", 0.0696, 0.2538, 0.8806], ["O", "8f", 0.1138, 0.2891, 0.4042], ["O", "8f", 0.173, 0.0784, 0.1131], ["O", "8f", 0.2409, 0.2211, 0.7435]], "relaxed_in": "r²SCAN", "starting_structure": "a calculated one from the Alexandria database"}, "values": {"band_gap_eV": 4.98, "gap_type": "indirect", "valence_top_at": "zone-boundary point k = (0.5, 0.5, 0)", "conduction_bottom_at": "Γ", "least_direct_gap_eV": 5.12, "least_direct_gap_at": "Γ", "band_gap_with_spin_orbit_eV": 4.96, "least_direct_gap_with_spin_orbit_eV": 5.08}, "ground_state": {"method": "r²SCAN", "program": "dft", "energy_above_hull_meV_per_atom": 20, "band_gap_eV": 3.98, "band_gap_with_spin_orbit_eV": 3.95, "magnetic_order": "none"}, "notes_on_the_results": {"notes": ["The remaining notes are on the crystal's structure and ground state.", "The crystal lies 20 meV per atom above another structure of this formula, one from the Materials Project in space group P6_3/m."], "on_the_method": {"known_error": "In our tests on 35 oxides of early transition metals to which it gave over 4 eV, HSE06's gap was always wider than the measured one, mostly an edge of absorption, by 1.0 eV on average."}}, "run_times": {"this_property": ["HSE06 single point with band energies, 2 runs (30 atoms): 26 s (9 k-points, bands at 1 k-point) and 45 s (12 k-points, bands at 5 k-points) on 16 vCPUs (AMD EPYC).", "HSE06+SOC single point with band energies (30 atoms, 9 k-points, bands at 1 k-point): 2.0 min on 32 vCPUs (AMD EPYC).", "Together these used 83 vCPU-minutes."]}}